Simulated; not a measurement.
{"formula": "GdCu", "space_group": "Pm-3m", "property": "surface energy and work function", "of": {"face": "(1 1 1)", "terminations": ["Cu, with Gd at 1.01 Å beneath it as cut", "Gd, with Cu at 1.01 Å beneath it as cut"]}, "method": {"name": "r²SCAN on a slab", "program": "dft", "known_error": "In our r²SCAN tests on four faces of Fe and Ni, work functions were 0.25 to 1.0 eV too low, and Fe's mean surface energy matched measurement; other magnets' are untested."}, "notes": ["The slab was started in the crystal's magnetic order, and no other was tried at the face.", "The surface stress is rough: in our test on one face of a metal, it went from 0.8 to 1.9 N/m with the mesh and the thickness.", "The moments are sizes, for each element's outermost atoms, however deep those lie. Each is within a sphere whose radius is about 0.4 of its atom's shortest bond, so a change in that bond at the face changes the value by that alone.", "The slab's two sides differ, so its energy and stress are their means, and any pair of numbers is in the order of the terminations.", "The slab is bare and stoichiometric. A learned potential (PET-OMat, with Tb for Gd) chose its cut and starting positions, from which r²SCAN relaxed it, with its middle held. A reconstruction may have been missed, and no other thickness was tried.", "The remaining notes are on the crystal's structure and ground state.", "A real form can lie above another if it is made at high pressure or temperature. DFT can also misrank two forms, as r²SCAN puts rutile above anatase, and hcp Co above bcc.", "r²SCAN can choose the wrong magnetic order in a metal."], "caution": "The crystal's structure or ground state is in some doubt; see the notes after the results.", "values": {"mean_surface_energy_J_per_m2": 1.25, "work_function_eV": [3.26, 2.44], "mean_tensile_surface_stress_averaged_over_directions_N_per_m": 1.3, "outer_atoms_move_out_from_slab_middle_A": [{"Cu": -0.48}, {"Gd": -0.05}], "moment_within_spheres_of_topmost_atoms_μB": [{"Gd": 7.17}, {"Gd": 7.22}], "their_moment_within_spheres_in_the_crystal_μB": [{"Gd": 7.19}, {"Gd": 7.19}]}, "structure": {"cell": {"a": 3.49}, "sites": [["Gd", "1a", 0, 0, 0], ["Cu", "1b", 0.5, 0.5, 0.5]], "relaxed_in": "r²SCAN", "starting_structure": "a measured one from the Crystallography Open Database", "slab": {"atoms": 24, "thickness_A": 12.1, "surface_cell": {"a": 4.94, "b": 8.53, "gamma": 90.0}}}, "ground_state": {"method": "r²SCAN", "program": "dft", "energy_above_hull_meV_per_atom": 22, "magnetic_order": "antiferromagnetic"}, "notes_on_the_results": {"notes": ["The cut breaks 28.4 Gd–Cu (3.02 Å), 14.2 Cu–Cu (3.48 to 3.50 Å) and 14.2 Gd–Gd (3.48 to 3.50 Å) bonds per nm², for the two new faces together.", "Another cut of this face gives 1.23 J/m².", "The remaining notes are on the crystal's structure and ground state.", "The crystal lies 22 meV per atom above another structure of this formula, one from our own calculations in space group Cmcm.", "In its magnetic order, a distortion strains the crystal by up to 0.3%, which is averaged out in the structure that is given."]}, "run_times": {"this_property": ["The learned potential PET-OMat, first guess at the structure, which DFT may not use (4 atoms): 11 s on 4 vCPUs (AMD EPYC).", "The learned potential PET-OMat, screening and relaxations of candidate slabs, 3 runs (at most 96 atoms): from 23 s (1 face) to 2.7 min (7 faces) on 16 vCPUs (AMD EPYC), summing to 4.0 min.", "r²SCAN relaxation in a fixed cell, 5 runs (spin-polarised, cell with vacuum): from 54 s (12 atoms, 64 k-points, 4 steps) to 4.0 min (24 atoms, 32 k-points, 5 steps) on 16 vCPUs, summing to 9.4 min.", "r²SCAN single point, 6 runs (spin-polarised): from 31 s (12 atoms, 176 k-points, cell with vacuum) to 7.2 min (24 atoms, 77 k-points, cell with vacuum) on 16 vCPUs, summing to 15 min.", "r²SCAN single point, 3 runs (4 atoms, spin-polarised): from 37 s (2,299 k-points) to 1.8 min (2,541 k-points) on 4 vCPUs (Intel Xeon), summing to 3.6 min.", "Together these used 7.8 vCPU-hours.", "These runs were for 5 cuts of its faces together."]}}